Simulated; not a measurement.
{"formula": "K2Cu3RuF12", "space_group": "C2", "property": "relaxed structure and formation energy", "method": {"name": "r²SCAN", "program": "dft", "known_error": "On oxides and halides in our tests, it missed measured formation enthalpies by 0.07 eV per atom and volumes by 1% on average. Its competing phases and elements may have used any of our builds. Put on one zero, their energies agreed within 0.13 meV per atom in nine of ten, but about one magnetic run in fifty ended in another state."}, "notes": ["The hull is built from a list of measured and predicted phases of these elements, in the same method. Most of those were relaxed by a learned potential and then loosely by DFT, which in a few left the potential's cell as it was.", "In our tests the cohesive energies of 22 transition metals missed by 0.4 eV per atom on average, and a compound carries its elements' errors in proportion.", "A label such as Cu1 counts that element's sites, in the structure's order.", "The formation energy is relative to bcc K, fcc Cu, hcp Ru and F₂ molecules.", "Our list of phases has no other structure of this formula, so none was compared.", "Its gap is called direct or indirect in the zone of the magnetic cell, which is twice as large as the crystal's primitive cell and folds its bands.", "The calculation leaves out spin–orbit coupling, which is strong on Ru, and can change or remove the moments, and with them the order and any gap.", "r²SCAN can choose the wrong magnetic order, or give one to a crystal that really has none."], "caution": "Some of these results are doubtful; see the notes after them.", "values": {"formation_energy_eV_per_atom": -2.176, "energy_above_hull_meV_per_atom": 39, "cohesive_energy_eV_per_atom": 3.86, "band_gap_eV": 0.66, "gap_is_direct": false, "least_direct_gap_eV": 0.69, "density_g_per_cm3": 3.57, "volume_Å3_per_atom": 15.44, "magnetic_order": "antiferromagnetic", "kind_of_order_is_decided_in_this_method": false, "net_moment_μB_per_formula_unit": 0.0, "dimensions_of_bonding": 3, "is_polar": true, "nearest_neighbours_Å": {"Cu–F": 1.89, "Ru–F": 1.93, "K–F": 2.75}, "neighbours": {"K": "10 F at 2.75 to 3.52 Å [3 more F at 3.64 to 3.75 Å]", "Cu1 and Cu2": "6 F (4 at 1.89 to 1.90 and 2 at 2.29 to 2.32 Å) [CuF₆ octahedron, uneven bonds, angles 81 to 103°]", "Ru": "6 F at 1.93 Å [RuF₆ octahedron, angles 84 to 95°]", "F1": "1 Ru at 1.93 Å, 1 Cu at 2.32 Å (Ru–F–Cu 131°) and 2 K at 2.98 and 3.43 Å", "F2": "1 Ru at 1.93 Å, 1 Cu at 2.29 Å (Ru–F–Cu 131°) and 2 K at 3.02 and 3.11 Å", "F3": "2 Cu at 1.90 Å (137° apart) and 2 K at 2.75 and 3.16 Å", "F4": "1 Ru at 1.93 Å, 1 Cu at 2.31 Å (Ru–F–Cu 134°) and 1 K at 3.44 Å", "F5 and F6": "2 Cu at 1.89 to 1.90 Å (130 to 134° apart) and 1 K at 2.84 to 3.15 Å"}, "shortest_distances_of_other_pairs_Å": {"Cu–Cu": 3.43, "K–Cu": 3.75, "K–Ru": 3.79, "Cu–Ru": 3.84}, "lowest_mixture_of_other_formulas": [{"formula": "CuF2", "space_group": "P2_1/c", "share_of_atoms": 0.5, "formation_energy_eV_per_atom": -1.833, "structure_is_from": "the Materials Project"}, {"formula": "K2RuF6", "space_group": "P-3m1", "share_of_atoms": 0.5, "formation_energy_eV_per_atom": -2.597, "structure_is_by_analogy": true}], "energy_above_that_mixture_meV_per_atom": 39}, "structure": {"cell": {"a": 12.051, "b": 6.983, "c": 7.721, "beta": 121.19}, "sites": [["K", "4c", 0.0933, 0, 0.3058], ["Cu", "2a", 0, 0.5486, 0], ["Cu", "4c", 0.2478, 0.3065, 0.0014], ["Ru", "2b", 0, 0.5678, 0.5], ["F", "4c", 0.0843, 0.5765, 0.3458], ["F", "4c", 0.1154, 0.774, 0.6564], ["F", "4c", 0.1197, 0.7502, 0.0546], ["F", "4c", 0.1206, 0.3682, 0.6594], ["F", "4c", 0.1236, 0.3511, 0.0768], ["F", "4c", 0.1791, 0.0558, 0.9364]], "relaxed_in": "r²SCAN", "before_relaxation": {"source": "a calculated one from the Alexandria database", "space_group": "R-3m", "cell": {"a": 7.035, "c": 20.368}, "sites": [["K", "6c", 0, 0, 0.402], ["Cu", "9d", 0.5, 0, 0.5], ["Ru", "3a", 0, 0, 0], ["F", "18h", 0.1326, 0.8674, 0.9473], ["F", "18h", 0.1359, 0.8641, 0.1915]]}}, "notes_on_the_results": {"notes": ["DFT reaches this structure both by itself and after a learned potential has taken the relaxation's first steps. No distortion of lower symmetry was looked for, except any that an order of spins or orbitals brings, so the crystal may be unstable against one.", "The crystal's relaxation began in space group R-3m with 18 atoms in the primitive cell, and didn't keep that symmetry.", "Through its 6 F, each Cu shares corners with 4 Cu (Cu–F–Cu 130 to 137°) and 2 Ru. Through its 6 F, Ru shares corners with 6 Cu. That count leaves out K.", "The magnetic order is undecided, since the lowest states are too close to rank with confidence.", "The gap depends on the order: in r²SCAN and on the same k-points, another state, with a net moment of 3.0 μB per formula unit, has a gap that is 0.16 eV narrower.", "The magnetic order is in doubt, since the runs that ranked the orders may have filled the orbitals differently.", "Without a U, the gap in r²SCAN of a compound with moments on an open d shell can be several times too narrow."]}, "run_times": {"relaxation_and_ground_state": ["The learned potential PET-MAD, first guess at the structure, which DFT may not use (18 atoms): 14 s on 4 vCPUs (AMD EPYC).", "r²SCAN single point, 6 runs (18 atoms): from 12 s (108 k-points, light settings) to 39 s (50 k-points, spin-polarised) on 4 vCPUs (Intel Xeon), summing to 2.9 min.", "r²SCAN single point, 16 runs (spin-polarised): from 11 s (18 atoms, 128 k-points, light settings) to 1.7 min (36 atoms, 100 k-points) on 16 vCPUs (Intel Xeon), summing to 10 min.", "r²SCAN relaxation, 4 runs (spin-polarised): from 10 s (18 atoms, 50 k-points, 5 steps) to 1.9 min (36 atoms, 36 k-points, 10 steps) on 16 vCPUs (Intel Xeon), summing to 4.0 min.", "r²SCAN single point with band energies, 2 runs (36 atoms, 100 k-points, spin-polarised): 84 s (bands at 97 k-points) and 2.8 min (bands at 45 k-points) on 16 vCPUs.", "Together these used 5.1 vCPU-hours."]}}